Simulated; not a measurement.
{"material": "P6₃/mmc V₂AlC(0001) on Pnma PtGe(001)", "family": "joints between two conductors", "design": {"substrate": "PtGe", "film": "V2AlC", "fit": 1}, "method": "One abrupt interface between two stoichiometric slabs in vacuum, at 0 K, with the film strained to the substrate. Indices are on the axes of each space group's standard setting. Each crystal was relaxed beforehand in r²SCAN+rVV10 in VASP. The learned potential PET-MAD ranked its faces and endings, and with D3 chose the arrangement, and but for magnetic metals and some other magnets set the film's thinning and inner displacements and each slab's far face, which DFT holds as they are. r²SCAN+rVV10 in our DFT code (PAW, 480 eV, dipole correction) relaxed up to 6 Å on each side of the interface, and the same atoms of each slab alone, for up to three pairs of endings. The values are those of the pair with the highest work of separation less the cost of its two cuts, which is the potential's less what the bare slabs gain in DFT.", "check_against_measurements": {"summary": "The works were compared with published values for 30 pairs. The 6 pairs of solid elements, whose values rest on estimated surface energies, were 0.27 J/m² off (root mean square), but the 24 of a metal on a carbide, nitride or boride, mostly measured as liquid drops and then raised by 28% (the median by which the solid metals' calculated surface energies exceed their liquids' measured surface tensions), were 1.3 J/m² too high on average, and their differences hardly beat predicting none (1.15 against 1.26 J/m²). The work functions of 41 faces, nearly all of elements, were 0.31 eV off, and 0.11 eV too low on average. Works between other compounds, and the distance, are unchecked. About a fifth of the library was added after this comparison: most of its magnets, ordered alloys and semimetals, every crystal of over 24 atoms, and those with Pr, Nd or a noble gas.", "properties": {"work of separation": {"bar": "missed, with an error in a change of 1.18 J/m², against a bar of 0.45 and 1.44 for predicting no change", "least_change_taken_as_resolved": "1.45 J/m²"}, "contact potential": {"bar": "missed, with an error in a change of 0.41 eV, against a bar of 0.30 and 0.82 for predicting no change", "least_change_taken_as_resolved": "0.45 eV"}}}, "warnings": ["Nothing tests how far the two crystals would react in time, or whether this interface could be grown. Other faces, endings or oxygen contents can give very different values."], "caution": "Some of these results are doubtful; see the notes after them.", "substrate": {"formula": "PtGe", "space_group": "Pnma", "lattice_lengths_A": [5.757, 3.713, 6.092], "face": "(001)", "cells_in_the_ending": 1, "outer_planes_before_relaxing": "Ge, Pt at 0.6 Å, Pt at 1.3 Å, Ge at 2.0 Å", "on_the_relaxed_bare_face": "each element's outermost atom lies at a depth of 0.0 Å for Ge and 1.1 Å for Pt", "bare_work_function_eV": 4.78}, "film": {"formula": "V2AlC", "space_group": "P6_3/mmc", "lattice_lengths_A": [2.88, 2.88, 13.097], "face": "(0001)", "cells_in_the_ending": 1, "outer_planes_before_relaxing": "V, C at 1.1 Å, V at 2.3 Å", "on_the_relaxed_bare_face": "each element's outermost atom lies at a depth of 0.0 Å for V, 1.0 Å for C and 4.4 Å for Al", "note": "The lattice lengths are the unstrained crystal's, and the bare levels the strained film's.", "bare_work_function_eV": 4.92}, "fit": "12 cells of V₂AlC(0001) on 4 of PtGe(001), with [11-20] along [100], in 85.5 Å² and 160 atoms; the film is strained by −0.1% and −0.8% in the plane and +0.2% along its normal", "values": {"work_of_separation_J_per_m2": 3.72, "shortest_distance_across_A": 2.39, "contact_potential_eV": 0.14}, "standard_errors": {}, "definitions": {"work_of_separation_J_per_m2": "The energy to part the interface into two relaxed slabs, with the film still strained.", "shortest_distance_across_A": "The shortest distance between an atom of the substrate and one of the film.", "contact_potential_eV": "The film's work function less the substrate's, on the bare faces that join."}, "search": ["the learned potential PET-MAD, with D3's dispersion, relaxed 32 placings of 2 pairs of endings, and has a work of separation of 4.14 J/m² for this one", "PtGe ends, before relaxing and in one cell of its face, in Ge, Pt at 0.6 Å, Pt at 1.3 Å, Ge at 2.0 Å", "V₂AlC ends, before relaxing and in one cell of its face, in V, C at 1.1 Å, V at 2.3 Å"], "other_endings": [], "bonding": "shortest distance across 2.39 Å (V–Ge, the film's atom first); contacts within 1.17 times their covalent radii and 0.7 Å of both atoms' shortest: V–Ge 14.0 per nm² at 2.39–2.92 Å, V–Pt 21.1 per nm² at 2.52–3.37 Å", "structure": {"cell_A": [[0.0, 5.757, 0.0], [-14.851, 0.0, 0.0], [0.0, 0.0, 38.4]], "symbols": "Ge Pt Pt Ge Ge Pt Pt Ge Ge Pt Pt Ge Ge Pt Pt Ge Ge Pt Pt Ge Ge Pt Pt Ge Ge Pt Pt Ge Ge Pt Pt Ge Ge Pt Pt Ge Ge Pt Pt Ge Ge Pt Pt Ge Ge Pt Pt Ge Ge Pt Pt Ge Ge Pt Pt Ge Ge Pt Pt Ge Ge Pt Pt Ge Al V C V Al V C V Al V C V Al V C V Al V C V Al V C V Al V C V Al V C V Al V C V Al V C V Al V C V Al V C V Al V C V Al V C V Al V C V Al V C V Al V C V Al V C V Al V C V Al V C V Al V C V Al V C V Al V C V Al V C V", "substrate_atoms": 64, "positions_from_the_learned_potential_A": [[-10.21, 4.03, 7.27], [-8.36, 5.7, 8.01], [-8.36, 2.88, 8.52], [-10.21, 1.16, 9.12], [-8.35, 4.65, 10.28], [-10.21, 2.9, 10.92], [-10.21, 0.03, 11.58], [-8.35, 1.81, 12.22], [-10.17, 3.99, 13.3], [-8.34, 0.02, 13.94], [-8.36, 2.9, 14.6], [-10.2, 1.19, 15.32], [-8.29, 4.77, 16.38], [-11.0, 3.15, 17.97], [-10.2, 0.02, 17.56], [-8.72, 1.99, 18.08], [-6.5, 4.03, 7.27], [-4.64, 5.7, 8.01], [-4.65, 2.88, 8.52], [-6.5, 1.16, 9.12], [-4.64, 4.65, 10.28], [-6.5, 2.9, 10.92], [-6.5, 0.03, 11.58], [-4.64, 1.81, 12.22], [-6.51, 4.04, 13.31], [-4.52, 0.05, 14.01], [-4.76, 2.92, 14.63], [-6.47, 1.05, 15.32], [-4.6, 4.67, 16.47], [-6.74, 2.89, 16.96], [-6.4, 5.75, 17.8], [-4.83, 1.97, 18.19], [-2.78, 4.03, 7.27], [-0.93, 5.7, 8.01], [-0.93, 2.88, 8.52], [-2.79, 1.16, 9.12], [-0.93, 4.65, 10.28], [-2.79, 2.9, 10.92], [-2.79, 0.03, 11.58], [-0.93, 1.81, 12.22], [-2.83, 3.95, 13.33], [-1.1, 5.75, 13.99], [-0.9, 2.87, 14.55], [-2.8, 1.39, 15.41], [-1.12, 4.54, 16.42], [-2.87, 3.51, 17.89], [-2.79, 0.53, 17.74], [-0.54, 1.58, 18.12], [-13.92, 4.03, 7.27], [-12.07, 5.7, 8.01], [-12.07, 2.88, 8.52], [-13.92, 1.16, 9.12], [-12.07, 4.65, 10.28], [-13.93, 2.9, 10.92], [-13.92, 0.03, 11.58], [-12.07, 1.81, 12.22], [-13.89, 3.97, 13.3], [-12.07, 5.73, 13.91], [-11.95, 2.84, 14.56], [-14.0, 0.79, 15.27], [-12.11, 4.64, 16.3], [-13.79, 2.68, 16.71], [-14.12, 5.11, 17.88], [-12.44, 1.11, 18.15], [-7.57, 0.54, 31.13], [-6.76, 4.85, 28.92], [-5.93, 0.54, 27.8], [-7.58, 0.54, 26.66], [-6.76, 4.85, 24.51], [-7.58, 0.53, 22.35], [-5.96, 0.52, 21.2], [-6.74, 4.81, 20.12], [-10.05, 1.98, 31.13], [-9.23, 0.54, 28.92], [-8.41, 1.98, 27.8], [-10.06, 1.98, 26.66], [-9.24, 0.53, 24.51], [-10.04, 1.98, 22.39], [-8.41, 1.98, 21.24], [-9.21, 0.54, 20.14], [-7.57, 3.42, 31.13], [-6.76, 1.97, 28.92], [-5.93, 3.42, 27.8], [-7.58, 3.41, 26.66], [-6.76, 1.97, 24.51], [-7.58, 3.41, 22.34], [-5.94, 3.39, 21.21], [-6.79, 1.96, 20.03], [-10.05, 4.86, 31.13], [-9.23, 3.41, 28.92], [-8.41, 4.85, 27.8], [-10.06, 4.85, 26.66], [-9.24, 3.41, 24.51], [-10.04, 4.87, 22.36], [-8.39, 4.85, 21.2], [-9.29, 3.42, 20.12], [-12.52, 0.54, 31.13], [-11.71, 4.85, 28.92], [-10.88, 0.54, 27.8], [-12.53, 0.54, 26.66], [-11.71, 4.85, 24.51], [-12.53, 0.52, 22.37], [-10.87, 0.53, 21.24], [-11.69, 4.87, 20.03], [-0.15, 1.98, 31.13], [-14.18, 0.54, 28.92], [-13.36, 1.98, 27.8], [-0.16, 1.98, 26.66], [-14.19, 0.53, 24.51], [-0.17, 2.0, 22.33], [-13.35, 2.0, 21.27], [-14.15, 0.57, 20.19], [-12.52, 3.42, 31.13], [-11.71, 1.97, 28.92], [-10.88, 3.42, 27.8], [-12.53, 3.41, 26.66], [-11.71, 1.97, 24.51], [-12.54, 3.45, 22.36], [-10.88, 3.46, 21.29], [-11.68, 2.01, 20.25], [-0.15, 4.86, 31.13], [-14.18, 3.41, 28.92], [-13.36, 4.85, 27.8], [-0.16, 4.85, 26.66], [-14.19, 3.41, 24.51], [-0.17, 4.84, 22.31], [-13.34, 4.85, 21.21], [-14.15, 3.41, 20.03], [-2.62, 0.54, 31.13], [-1.8, 4.85, 28.92], [-0.98, 0.54, 27.8], [-2.63, 0.54, 26.66], [-1.81, 4.85, 24.51], [-2.62, 0.52, 22.35], [-0.99, 0.54, 21.22], [-1.81, 4.88, 20.01], [-5.1, 1.98, 31.13], [-4.28, 0.54, 28.92], [-3.46, 1.98, 27.8], [-5.11, 1.98, 26.66], [-4.28, 0.53, 24.51], [-5.14, 1.95, 22.35], [-3.49, 1.95, 21.25], [-4.29, 0.48, 20.13], [-2.62, 3.42, 31.13], [-1.8, 1.97, 28.92], [-0.98, 3.42, 27.8], [-2.63, 3.41, 26.66], [-1.81, 1.97, 24.51], [-2.6, 3.42, 22.34], [-0.96, 3.43, 21.14], [-1.86, 1.97, 20.12], [-5.1, 4.86, 31.13], [-4.28, 3.41, 28.92], [-3.46, 4.85, 27.8], [-5.11, 4.85, 26.66], [-4.28, 3.41, 24.51], [-5.11, 4.84, 22.36], [-3.43, 4.85, 21.23], [-4.27, 3.4, 20.18]], "relaxed_positions_A": [[-10.21, 4.03, 7.27], [-8.36, 5.7, 8.01], [-8.36, 2.88, 8.52], [-10.21, 1.16, 9.12], [-8.35, 4.65, 10.28], [-10.21, 2.9, 10.92], [-10.21, 0.03, 11.58], [-8.35, 1.81, 12.22], [-10.19, 3.97, 13.3], [-8.38, 0.03, 13.94], [-8.34, 2.9, 14.6], [-10.2, 1.22, 15.34], [-8.29, 4.75, 16.36], [-10.94, 3.1, 17.99], [-10.16, -0.01, 17.59], [-8.64, 1.94, 18.08], [-6.5, 4.03, 7.27], [-4.64, 5.7, 8.01], [-4.65, 2.88, 8.52], [-6.5, 1.16, 9.12], [-4.64, 4.65, 10.28], [-6.5, 2.9, 10.92], [-6.5, 0.03, 11.58], [-4.64, 1.81, 12.22], [-6.49, 4.02, 13.3], [-4.63, 0.07, 13.98], [-4.68, 2.96, 14.67], [-6.51, 1.07, 15.32], [-4.63, 4.61, 16.61], [-6.69, 2.92, 16.95], [-6.47, 5.81, 17.82], [-4.81, 1.94, 18.2], [-2.78, 4.03, 7.27], [-0.93, 5.7, 8.01], [-0.93, 2.88, 8.52], [-2.79, 1.16, 9.12], [-0.93, 4.65, 10.28], [-2.79, 2.9, 10.92], [-2.79, 0.03, 11.58], [-0.93, 1.81, 12.22], [-2.84, 4.0, 13.32], [-0.99, 5.77, 13.96], [-1.02, 2.89, 14.62], [-2.82, 1.23, 15.36], [-1.11, 4.6, 16.41], [-2.71, 3.32, 17.89], [-2.84, 0.36, 17.71], [-0.62, 1.66, 18.12], [-13.92, 4.03, 7.27], [-12.07, 5.7, 8.01], [-12.07, 2.88, 8.52], [-13.92, 1.16, 9.12], [-12.07, 4.65, 10.28], [-13.93, 2.9, 10.92], [-13.92, 0.03, 11.58], [-12.07, 1.81, 12.22], [-13.94, 3.97, 13.31], [-12.01, 5.74, 13.92], [-12.02, 2.84, 14.56], [-13.93, 0.9, 15.21], [-12.1, 4.63, 16.33], [-13.76, 2.67, 16.76], [-14.12, 5.13, 17.9], [-12.41, 1.09, 18.17], [-7.56, 0.53, 31.13], [-6.74, 4.85, 28.93], [-5.92, 0.53, 27.8], [-7.57, 0.53, 26.66], [-6.75, 4.85, 24.51], [-7.57, 0.52, 22.34], [-5.95, 0.51, 21.2], [-6.72, 4.79, 20.11], [-10.04, 1.97, 31.13], [-9.22, 0.53, 28.93], [-8.4, 1.97, 27.8], [-10.05, 1.97, 26.66], [-9.22, 0.53, 24.51], [-10.03, 1.98, 22.38], [-8.4, 1.98, 21.24], [-9.2, 0.55, 20.11], [-7.56, 3.41, 31.13], [-6.74, 1.97, 28.93], [-5.92, 3.41, 27.8], [-7.57, 3.41, 26.66], [-6.75, 1.97, 24.51], [-7.57, 3.41, 22.35], [-5.92, 3.37, 21.21], [-6.78, 1.97, 20.02], [-10.04, 4.85, 31.13], [-9.22, 3.41, 28.93], [-8.4, 4.85, 27.8], [-10.05, 4.85, 26.66], [-9.22, 3.41, 24.51], [-10.03, 4.87, 22.35], [-8.38, 4.85, 21.17], [-9.27, 3.41, 20.13], [-12.51, 0.53, 31.13], [-11.7, 4.85, 28.93], [-10.87, 0.53, 27.8], [-12.52, 0.53, 26.66], [-11.7, 4.85, 24.51], [-12.51, 0.52, 22.37], [-10.86, 0.54, 21.21], [-11.68, 4.86, 20.01], [-0.14, 1.97, 31.13], [-14.17, 0.53, 28.93], [-13.35, 1.97, 27.8], [-0.15, 1.97, 26.66], [-14.18, 0.53, 24.51], [-0.16, 1.99, 22.35], [-13.34, 2.0, 21.28], [-14.14, 0.56, 20.18], [-12.51, 3.41, 31.13], [-11.7, 1.97, 28.93], [-10.87, 3.41, 27.8], [-12.52, 3.41, 26.66], [-11.7, 1.97, 24.51], [-12.53, 3.44, 22.36], [-10.86, 3.46, 21.28], [-11.68, 2.02, 20.26], [-0.14, 4.85, 31.13], [-14.17, 3.41, 28.93], [-13.35, 4.85, 27.8], [-0.15, 4.85, 26.66], [-14.18, 3.41, 24.51], [-0.15, 4.84, 22.32], [-13.33, 4.84, 21.2], [-14.13, 3.41, 20.03], [-2.61, 0.53, 31.13], [-1.79, 4.85, 28.93], [-0.97, 0.53, 27.8], [-2.62, 0.53, 26.66], [-1.8, 4.85, 24.51], [-2.61, 0.51, 22.35], [-0.98, 0.53, 21.2], [-1.8, 4.83, 20.03], [-5.09, 1.97, 31.13], [-4.27, 0.53, 28.93], [-3.45, 1.97, 27.8], [-5.1, 1.97, 26.66], [-4.27, 0.53, 24.51], [-5.13, 1.94, 22.35], [-3.49, 1.94, 21.23], [-4.3, 0.46, 20.14], [-2.61, 3.41, 31.13], [-1.79, 1.97, 28.93], [-0.97, 3.41, 27.8], [-2.62, 3.41, 26.66], [-1.8, 1.97, 24.51], [-2.61, 3.4, 22.34], [-0.94, 3.41, 21.16], [-1.84, 1.96, 20.15], [-5.09, 4.85, 31.13], [-4.27, 3.41, 28.93], [-3.45, 4.85, 27.8], [-5.1, 4.85, 26.66], [-4.27, 3.41, 24.51], [-5.1, 4.83, 22.36], [-3.41, 4.84, 21.23], [-4.25, 3.4, 20.16]], "largest_force_eV_per_A": 0.069}, "notes_on_the_results": {"warnings": ["The joined cell has rearranged, moving an atom of Pt in PtGe by 1.3 Å, and another search could end elsewhere."]}, "run_times": ["structure search with the learned potential PET-MAD and D3 (160 atoms): 294 s on 16 vCPUs (AMD EPYC).", "r²SCAN+rVV10 relaxation of a slab in our DFT code, 3 runs (64 to 160 atoms): 39 to 905 s each on 16 vCPUs (AMD EPYC, Intel Xeon).", "r²SCAN+rVV10 single point of a slab in our DFT code, 3 runs (64 to 160 atoms): 57 to 341 s each on 16 vCPUs (Intel Xeon)."]}